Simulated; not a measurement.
{"formula": "NbNi2Te2Se", "space_group": "P2_1/m", "property": "orbital make-up of the electronic states", "method": {"name": "r²SCAN+rVV10, with Löwdin's projections of the states", "program": "our DFT code", "known_error": "In our tests on 61 crystals, our DFT code and VASP agreed within 0.05 eV on a centre and 1 point on a share nine times in ten, but another choice of orbitals often changes a share by 10 to 60% of itself, and typically moves a centre by 0.1 eV, or by 0.3 for an early metal's d and 0.7 for a metal's p."}, "notes": ["Our DFT code projects the states on free atoms' orbitals, made orthogonal by Löwdin's method, and our own script averages over energy, so counts and shares are approximate.", "A shell's centre is the mean energy of the middle 80% of its filled states, over all its element's atoms, and its marks are the means around their 10% and 90% points. Its count includes its share of the bonds, so a formally empty shell has one too.", "Energies are from the Fermi level, and states are counted down to −12 eV, or −17 for Nb 4d, Te 5s, Te 5p and Se 4p. A shell may have gaps between its marks, so its centre is a mean and needn't be a level. Weight in a distant band can pull a mark far out, and the centre too.", "Densities of states are of both spins, and are converged to about 5%, except beside narrow peaks and in dips. Those at the Fermi level are averaged over about 0.1 eV, so beside a steep edge they take in its tail.", "The rest of the states lies in shells that aren't named, such as most elements' outer s, or in no orbital, as between the atoms. Most metals' empty p shells aren't projected on, so their neighbours' counts and shares take in part of that weight.", "These states are calculated without spin–orbit coupling, which would split Se 4p and Te 5p."], "structure": {"cell": {"a": 7.516, "b": 3.559, "c": 10.044, "beta": 106.19}, "sites": [["Ni", "2e", 0.047, 0.25, 0.4302], ["Ni", "2e", 0.5961, 0.25, 0.0908], ["Nb", "2e", 0.2204, 0.25, 0.6932], ["Te", "2e", 0.5867, 0.25, 0.8319], ["Te", "2e", 0.9483, 0.25, 0.1661], ["Se", "2e", 0.7383, 0.25, 0.4959]], "relaxed_in": "r²SCAN+rVV10", "starting_structure": "a calculated one from the Open Quantum Materials Database"}, "values": {"filled_shells": {"Ni 3d": {"electrons_per_atom": 8.9, "centre_eV": -1.86, "lower_mark_eV": -3.8, "upper_mark_eV": -0.6}, "Nb 4d": {"electrons_per_atom": 4.3, "centre_eV": -2.85, "lower_mark_eV": -7.1, "upper_mark_eV": -0.6}, "Te 5s": {"electrons_per_atom": 1.8, "centre_eV": -11.61, "lower_mark_eV": -12.4, "upper_mark_eV": -6.9}, "Te 5p": {"electrons_per_atom": 4.2, "centre_eV": -3.39, "lower_mark_eV": -5.4, "upper_mark_eV": -0.9}, "Se 4p": {"electrons_per_atom": 4.4, "centre_eV": -3.98, "lower_mark_eV": -6.0, "upper_mark_eV": -1.0}}, "states_at_the_fermi_level_per_eV_per_atom": 0.42, "mean_states_per_eV_per_atom_in_ranges_from_the_fermi_level": {"−1.5 to 0 eV": 1.17, "−0.3 to 0 eV": 0.74, "0 to 0.3 eV": 0.33, "0 to 1.5 eV": 0.43}, "shares_at_the_fermi_level_percent": {"Ni 3d": 46, "Te 5p": 24, "Nb 4d": 16, "Se 4p": 9, "Te 5s": 1, "the rest": 4}, "states_at_the_fermi_level_per_eV_per_atom_of_its_element": {"Ni 3d": 0.59, "Nb 4d": 0.41, "Te 5s": 0.009, "Te 5p": 0.31, "Se 4p": 0.23}}, "ground_state": {"method": "r²SCAN+rVV10", "program": "our DFT code", "energy_above_hull_meV_per_atom": 38, "magnetic_order": "none"}, "notes_on_the_results": {"notes": ["Within 1.5 eV of the Fermi level the density of states, per eV and atom and averaged over about 0.1 eV, is highest (1.72) at −1.25 eV. It stays above half of that from −2.68 to −0.18 eV, which reaches beyond those 1.5 eV. Within 1.5 eV of the Fermi level it is lowest (0.051) at +0.70 eV."]}, "run_times": {"this_property": ["Our DFT code, r²SCAN+rVV10 single point with density of states (12 atoms, 200 k-points, 1,134-point k-mesh for the density of states): 38 s on 16 vCPUs (AMD EPYC)."]}}